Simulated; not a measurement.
{"material": "amorphous TiO₂", "defect": "Fe in place of Ti", "method": "These results are calculated by density functional theory, in the hybrid HSE06 unless a key names another functional. The film is modelled by 6 periodic cells, with no surface, which were chosen from 8 for a low energy and a wide gap. First the learned potential PET-MAD-S 1.6 quenched them from the melt at about 50 K/ps, with springs to keep hot anions from pairing. r²SCAN then aged each by keeping whichever of over 100 local disturbances lowered it, and r²SCAN+rVV10 relaxed it to zero stress. Plain r²SCAN then relaxed its atoms once more. Each site is a random Ti atom of a cell. The film only relaxes about the defect, and isn't melted or annealed with it, so an impurity that was there during growth may be bonded otherwise. Our plane-wave PAW DFT code relaxed each charge at fixed volume and spin, first in r²SCAN (500 eV) from distorted starts and from the neighbouring charges' structures, and then in HSE06 (450 eV) from the best of those, at Γ. Spin–orbit coupling and zero-point motion are left out. Charged cells have Kumagai and Oba's correction, and vertical levels that of Gake et al., both in our own code, with the film's dielectric constants from perturbation theory in r²SCAN, at Γ in one to three of its cells.", "known_error": "In our tests, mostly on vacancies, H and main-group guests in oxides and nitrides, a site's thermodynamic level in HSE06 moved by 0.05 eV in VASP at the same structures (root mean square), by 0.2 in a cell four times as large, and by 0.2 with 60% more starts, which moved a mean of six sites by 0.1. Most hardly moved, and a few by 1 eV or more. Those starts moved HSE06's vertical levels by 0.4 eV, and formation energies in both HSE06 and r²SCAN by 0.2, apart from two sites in Si₃N₄. Where we compared them, HSE06's gaps of such cells lay from about 1.5 eV under measured ones (SiO₂ and AlN) to about 1 over (Nb₂O₅), so whether a level near an edge is in a real film's gap isn't settled.", "check_against_measurements": "In HSE06, eleven vertical levels in amorphous oxides were 0.9 eV from measured absorption, photoemission and detrapping energies (root mean square), which misses our bar of 0.6, though an absorption also has the attraction that these leave out. The error in a change was 1.2 eV, against 2.1 for predicting none. HSE06's thermodynamic levels in two silicate glasses failed against redox potentials in melts: under 80% of pairs were in order, and changes were worse than predicting none. A melt compensates each charge and these cells don't, and the errors follow the defect's charge, by about 1 eV for each unit.", "definitions": "A level is the Fermi level at which two relaxed charges are equal in energy, whatever barrier lies between them. A vertical level keeps the atoms of its first charge, and has no attraction between electron and hole. Each method's edges are its own highest filled and lowest empty levels of the same cell with nothing added. They can be tail states, and they and the film's own traps can lie on the miscoordinated atoms that a fast quench leaves. U is the level at which a charge gains an electron less that at which it loses one. It is given only at sites where every carrier is on or beside the defect, and the spin on the Fe changes in both steps with no bond between anions made or broken, so its mean needn't be the difference of the mean levels. A carrier counts as spread if under about half of it lies in a sphere of 15 atoms' volume. So small a cell can't hold a shallow, hydrogen-like state. A state with no unpaired electron is spin-restricted. Each method has its own state of each charge, which is the lowest that it found, except that one with a spread carrier has to be 0.7 eV lower to count, and one with a carrier trapped elsewhere 0.5 eV. Charges that weren't tried can be lower, as the film itself can trap further carriers. A bond is any contact within 0.45 Å of the covalent radii's sum that no third atom bridges at over 80°. Formation energies have the Fermi level at the method's own valence edge, and exchange atoms with bcc Fe and ω-Ti. They leave out what the glass itself gained, where undoing the defect shows a gain. If the Fe held all the change, its formal valence would be the charge plus 4. An atom's spin or share is that in its Voronoi cell.", "charges_tried": ["+1", "0", "−1", "−2", "−3"], "site": "2 of 6", "place_angstrom": [6.8, 1.71, 5.08], "bonds_of_the_Ti_that_was_there_in_r2scan": "O at 1.79, O at 1.89, O at 1.90, O at 1.92, O at 2.12, O at 2.70 Å", "the_host_cells_atoms_by_number_of_bonds_in_r2scan": {"O": {"2": 16, "3": 46, "4": 10}, "Ti": {"5": 8, "6": 26, "7": 2}}, "structure_before_relaxing_made_from_the_r2scan_host": {"lattice_angstrom": [[10.793, -0.065, -0.27], [-0.067, 10.968, -0.284], [-0.276, -0.288, 10.715]], "positions_angstrom": {"O1": [7.68, 6.9, 1.8], "O2": [7.91, 8.21, 5.47], "O3": [10.62, 1.47, -0.19], "O4": [2.48, 8.18, 9.56], "O5": [7.06, 0.1, 5.81], "O6": [9.34, 9.24, 10.44], "O7": [0.48, 2.34, 2.52], "O8": [8.64, 2.74, 4.87], "O9": [9.69, 10.28, 5.7], "O10": [10.11, 0.92, 4.14], "O11": [2.57, 9.88, 7.36], "O12": [8.84, 8.46, 7.78], "O13": [8.07, 4.98, 10.7], "O14": [4.33, 8.24, 6.93], "O15": [4.32, 9.82, 9.29], "O16": [4.97, 2.05, 4.67], "O17": [9.86, 8.01, 3.84], "O18": [8.25, 10.81, 8.24], "O19": [2.88, 0.3, 4.16], "O20": [3.62, 3.24, 7.32], "O21": [2.43, 6.11, 8.13], "O22": [8.29, 9.58, 2.93], "O23": [10.29, 6.23, 5.7], "O24": [3.7, 8.66, 4.06], "O25": [3.19, 6.56, 1.28], "O26": [7.42, 1.4, 3.32], "O27": [0.3, 3.58, 5.52], "O28": [8.16, 3.48, 1.76], "O29": [2.38, 2.29, 10.95], "O30": [8.43, 4.74, 6.47], "O31": [6.6, 2.62, 6.76], "O32": [1.12, 6.57, 0.01], "O33": [5.7, 4.17, 8.3], "O34": [7.05, 7.51, 9.61], "O35": [1.03, 5.68, 3.93], "O36": [1.36, 1.11, 6.26], "O37": [6.39, 9.19, 7.71], "O38": [5.96, 7.65, 3.84], "O39": [5.81, 10.2, 2.46], "O40": [5.01, 2.38, 9.98], "O41": [9.69, 2.17, 7.36], "O42": [9.18, 0.67, 1.75], "O43": [7.97, 2.4, 9.58], "O44": [7.0, 10.34, -0.1], "O45": [4.77, 6.48, 9.31], "O46": [5.75, 0.61, 8.55], "O47": [2.72, 3.16, 4.46], "O48": [0.59, 8.34, 7.14], "O49": [8.39, 5.83, 3.86], "O50": [1.73, 4.38, 1.92], "O51": [5.93, 4.85, 0.42], "O52": [4.22, 0.58, 0.74], "O53": [0.42, 10.17, 2.49], "O54": [2.4, 7.18, 5.72], "O55": [1.58, -0.3, 0.36], "O56": [0.13, 0.1, 8.54], "O57": [4.55, 3.57, 2.22], "O58": [5.46, 7.79, 1.02], "O59": [10.3, 5.99, 1.4], "O60": [1.02, 9.45, 4.84], "O61": [9.71, 6.04, 8.53], "O62": [3.93, 5.65, 4.1], "O63": [3.25, 9.34, 1.69], "O64": [4.84, 5.87, 6.65], "O65": [3.21, 4.57, 9.9], "O66": [4.19, 0.79, 6.79], "O67": [9.92, 4.03, 3.16], "O68": [1.45, 7.81, 3.03], "O69": [10.62, 3.69, 10.07], "O70": [6.11, 4.32, 4.86], "O71": [7.11, 6.44, 7.26], "O72": [6.73, 1.64, 0.95], "Ti73": [9.37, 1.26, 8.88], "Ti74": [3.12, 1.49, 5.43], "Ti75": [2.88, 6.72, -0.52], "Ti76": [1.0, 2.9, 0.78], "Ti77": [0.69, 7.38, 4.84], "Ti78": [9.46, 4.66, 4.98], "Ti79": [4.55, 10.14, 7.52], "Ti80": [5.34, 11.38, 10.14], "Ti81": [0.75, 10.3, 6.89], "Ti82": [3.88, 4.9, 8.06], "Ti83": [4.17, 7.09, 5.09], "Ti84": [10.0, 9.93, 3.7], "Ti85": [7.85, 7.73, 3.62], "Ti86": [5.73, 7.37, 8.01], "Ti87": [4.15, 3.65, 0.41], "Ti88": [9.19, 2.19, 3.0], "Ti89": [4.51, 3.84, 3.96], "Ti90": [1.5, 6.31, 1.97], "Ti91": [8.02, 9.75, 6.44], "Ti92": [6.54, 4.63, 6.6], "Ti93": [3.15, 10.07, -0.01], "Ti94": [9.02, 6.75, 7.08], "Ti95": [10.62, 10.78, 0.53], "Ti96": [1.13, 3.84, 3.64], "Ti97": [7.22, 3.37, 0.14], "Ti98": [9.9, 5.3, 10.18], "Ti99": [4.94, 8.68, 2.54], "Ti100": [7.38, 0.04, 2.01], "Ti101": [5.18, 2.3, 7.91], "Ti102": [2.29, 7.95, 7.55], "Ti103": [6.54, 6.63, 0.21], "Ti104": [10.45, 1.89, 5.76], "Ti105": [2.18, 9.62, 3.31], "Ti106": [7.88, 9.18, 9.34], "Ti107": [8.73, 5.3, 2.02], "Fe108": [6.8, 1.71, 5.08]}}, "gap_in_hse06_ev": 4.27, "gap_in_r2scan_ev": 3.01, "levels": [{"charges": "+1/0", "above_valence_edge_in_hse06_ev": 2.33, "below_conduction_edge_in_hse06_ev": 1.94, "above_valence_edge_in_r2scan_ev": 0.86}, {"charges": "0/−1", "above_valence_edge_in_hse06_ev": 0.99, "below_conduction_edge_in_hse06_ev": 3.28, "above_valence_edge_in_r2scan_ev": 0.93}, {"charges": "−1/−2", "above_valence_edge_in_hse06_ev": 3.2, "below_conduction_edge_in_hse06_ev": 1.07, "above_valence_edge_in_r2scan_ev": 2.69}, {"charges": "−2/−3", "above_valence_edge_in_hse06_ev": 3.72, "below_conduction_edge_in_hse06_ev": 0.55, "above_valence_edge_in_r2scan_ev": 2.99, "notes_on_hse06": ["Here a carrier lies mainly on the film's atoms beyond the defect's first neighbours at charge −3, in a trap that the film has anyway or that the defect made."]}, {"charges": "+1/−1", "above_valence_edge_in_hse06_ev": 1.66, "below_conduction_edge_in_hse06_ev": 2.61, "above_valence_edge_in_r2scan_ev": 0.9}], "vertical_levels": [{"from_charge": "+1", "to_charge": "0", "above_valence_edge_in_hse06_ev": 3.78, "below_conduction_edge_in_hse06_ev": 0.49}, {"from_charge": "0", "to_charge": "−1", "above_valence_edge_in_hse06_ev": 2.19, "below_conduction_edge_in_hse06_ev": 2.08}, {"from_charge": "−1", "to_charge": "0", "above_valence_edge_in_hse06_ev": 0.0, "below_conduction_edge_in_hse06_ev": 4.27, "notes_on_hse06": ["Here it lies within the valence band."]}, {"from_charge": "−1", "to_charge": "−2", "above_valence_edge_in_hse06_ev": 4.12, "below_conduction_edge_in_hse06_ev": 0.15}, {"from_charge": "−2", "to_charge": "−1", "above_valence_edge_in_hse06_ev": 2.21, "below_conduction_edge_in_hse06_ev": 2.06}], "u_by_charge_in_hse06_ev": {"−1": 2.21}, "states_in_hse06": [{"charge": "+1", "unpaired_electrons": 5, "carriers": "on or beside the defect", "lowest_of_the_charges_tried_at_fermi_levels": "below 1.66 eV", "formation_energy_in_r2scan_ev": 5.3, "correction_included_in_hse06_ev": 0.02, "bonds_of_the_added_Fe": "O at 1.91, O at 1.92, O at 1.94, O at 2.02, O at 2.08, O at 2.38 Å", "new_bonds_between_anions": ["O5–O9 at 1.42 Å"], "atoms_with_most_spin": [{"atom": "Fe108", "spin": 4.27}, {"atom": "O16", "spin": 0.13, "from_the_added_atom_angstrom": 1.9, "bonds": "Ti at 1.93, Ti at 1.94, Fe at 1.94 Å"}, {"atom": "O26", "spin": 0.11, "from_the_added_atom_angstrom": 1.9, "bonds": "Ti at 1.86, Ti at 1.91, Fe at 1.92 Å"}, {"atom": "O31", "spin": 0.1, "from_the_added_atom_angstrom": 1.9, "bonds": "Ti at 1.83, Fe at 1.91, Ti at 1.98 Å"}], "other_minima": [{"uncorrected_energy_over_this_in_hse06_ev": 1.5, "unpaired_electrons": 5}, {"uncorrected_energy_over_this_in_hse06_ev": 1.6, "unpaired_electrons": 3}, {"uncorrected_energy_over_this_in_hse06_ev": 1.85, "unpaired_electrons": 3}], "unpaired_electrons_tried_in_either_method": [1, 3, 5], "starts": {"HSE06": 6, "r²SCAN": 14}, "largest_force_ev_per_angstrom": 0.014, "relaxed_positions_of_atoms_that_moved_over_0.15_angstrom": {"O2": [8.11, 8.23, 5.55], "O5": [6.31, -0.77, 6.11], "O9": [7.23, 11.18, 5.58], "O10": [10.08, 0.73, 4.23], "O18": [8.34, 10.82, 8.43], "O22": [8.2, 9.48, 2.84], "O34": [7.1, 7.42, 9.74], "O37": [6.51, 9.12, 7.97], "O41": [9.88, 2.07, 7.52], "O42": [9.3, 0.44, 1.89], "O43": [7.77, 2.58, 9.5], "O48": [0.67, 8.31, 6.9], "O53": [0.56, 10.09, 2.25], "O55": [1.6, -0.29, 0.09], "O56": [-0.84, -0.39, 6.8], "O60": [0.97, 9.57, 4.69], "O69": [10.48, 3.69, 10.15], "Ti73": [9.1, 1.47, 9.02], "Ti79": [4.66, 10.22, 7.39], "Ti81": [0.85, 10.2, 6.41], "Ti84": [9.99, 9.97, 3.23], "Ti91": [7.99, 9.7, 6.63], "Ti95": [10.68, 10.73, 0.35], "Ti104": [10.43, 1.77, 5.85], "Ti105": [2.3, 9.56, 3.18], "Ti106": [7.86, 9.09, 9.46], "Fe108": [6.79, 1.97, 4.98]}}, {"charge": "0", "unpaired_electrons": 4, "carriers": "on or beside the defect", "formation_energy_in_r2scan_ev": 6.17, "bonds_of_the_added_Fe": "O at 1.78, O at 1.80, O at 1.83, O at 1.94, O at 2.03 Å", "atoms_with_most_spin": [{"atom": "Fe108", "spin": 3.53}, {"atom": "O5", "spin": 0.19, "from_the_added_atom_angstrom": 1.8, "bonds": "Ti at 1.81, Fe at 1.83 Å"}], "unpaired_electrons_tried_in_either_method": [0, 2, 4], "starts": {"HSE06": 1, "r²SCAN": 15}, "largest_force_ev_per_angstrom": 0.031, "relaxed_positions_of_atoms_that_moved_over_0.15_angstrom": {"O48": [0.62, 8.4, 7.32]}}, {"charge": "−1", "unpaired_electrons": 5, "carriers": "on or beside the defect", "lowest_of_the_charges_tried_at_fermi_levels": "above 1.66 eV and below 3.20 eV", "formation_energy_in_r2scan_ev": 7.1, "correction_included_in_hse06_ev": 0.03, "bonds_of_the_added_Fe": "O at 1.87, O at 1.90, O at 1.91, O at 1.94, O at 2.42 Å", "atoms_with_most_spin": [{"atom": "Fe108", "spin": 4.25}, {"atom": "O5", "spin": 0.18, "from_the_added_atom_angstrom": 1.9, "bonds": "Ti at 1.78, Fe at 1.87 Å"}, {"atom": "O16", "spin": 0.13, "from_the_added_atom_angstrom": 1.9, "bonds": "Ti at 1.92, Fe at 1.94, Ti at 2.00 Å"}, {"atom": "O26", "spin": 0.11, "from_the_added_atom_angstrom": 1.9, "bonds": "Ti at 1.87, Fe at 1.90, Ti at 1.94 Å"}], "unpaired_electrons_tried_in_either_method": [1, 3, 5], "starts": {"HSE06": 1, "r²SCAN": 14}, "largest_force_ev_per_angstrom": 0.028, "relaxed_positions_of_atoms_that_moved_over_0.15_angstrom": {"O5": [7.02, -0.1, 5.87], "O48": [0.61, 8.41, 7.3], "Fe108": [6.69, 1.57, 5.1]}}, {"charge": "−2", "unpaired_electrons": 4, "carriers": "on or beside the defect", "lowest_of_the_charges_tried_at_fermi_levels": "above 3.20 eV and below 3.72 eV", "formation_energy_in_r2scan_ev": 9.79, "correction_included_in_hse06_ev": 0.12, "bonds_of_the_added_Fe": "O at 1.91, O at 1.95, O at 2.00, O at 2.09 Å", "atoms_with_most_spin": [{"atom": "Fe108", "spin": 3.66}], "unpaired_electrons_tried_in_either_method": [0, 2, 4], "starts": {"HSE06": 2, "r²SCAN": 13}, "largest_force_ev_per_angstrom": 0.006, "relaxed_positions_of_atoms_that_moved_over_0.15_angstrom": {"O2": [8.02, 7.96, 5.55], "O5": [6.81, -0.46, 6.02], "O7": [0.7, 2.27, 2.48], "O8": [8.86, 2.85, 4.9], "O12": [8.8, 8.31, 7.89], "O16": [4.73, 2.15, 4.59], "O30": [8.4, 4.81, 6.3], "O31": [6.48, 2.59, 6.62], "O34": [7.1, 7.45, 9.76], "O37": [6.41, 9.09, 7.92], "O48": [0.63, 8.44, 7.34], "O61": [9.69, 5.88, 8.46], "O70": [6.02, 4.45, 4.81], "O71": [7.07, 6.3, 7.4], "Ti88": [9.05, 2.18, 3.12], "Fe108": [6.32, 1.15, 5.11]}}, {"charge": "−3", "unpaired_electrons": 3, "carriers": "some trapped elsewhere in the film", "lowest_of_the_charges_tried_at_fermi_levels": "above 3.72 eV", "formation_energy_in_r2scan_ev": 12.78, "correction_included_in_hse06_ev": 0.26, "bonds_of_the_added_Fe": "O at 1.91, O at 1.95, O at 2.00, O at 2.11 Å", "atoms_with_most_spin": [{"atom": "Fe108", "spin": 3.66}, {"atom": "Ti85", "spin": -0.85, "from_the_added_atom_angstrom": 4.8, "bonds": "O at 2.00, O at 2.03, O at 2.04, O at 2.09, O at 2.10, O at 2.13 Å"}], "other_minima": [{"uncorrected_energy_over_this_in_hse06_ev": 0.03, "unpaired_electrons": 5}, {"uncorrected_energy_over_this_in_hse06_ev": 0.35, "unpaired_electrons": 3}], "unpaired_electrons_tried_in_either_method": [1, 3, 5], "starts": {"HSE06": 5, "r²SCAN": 15}, "largest_force_ev_per_angstrom": 0.029, "relaxed_positions_of_atoms_that_moved_over_0.15_angstrom": {"O1": [7.62, 6.74, 1.8], "O2": [7.99, 7.97, 5.65], "O5": [6.69, -0.52, 6.12], "O7": [0.86, 2.22, 2.45], "O8": [8.82, 2.85, 4.92], "O12": [8.82, 8.31, 7.94], "O13": [8.14, 4.76, 10.7], "O15": [4.25, 9.94, 9.2], "O16": [4.73, 2.14, 4.61], "O26": [7.35, 1.32, 3.48], "O28": [8.0, 3.46, 1.87], "O30": [8.4, 4.82, 6.3], "O31": [6.48, 2.57, 6.63], "O34": [7.15, 7.42, 9.82], "O37": [6.42, 9.07, 7.99], "O38": [5.82, 7.61, 3.98], "O48": [0.63, 8.43, 7.32], "O49": [8.49, 5.73, 3.77], "O61": [9.68, 5.87, 8.46], "O67": [9.98, 3.89, 3.03], "O70": [6.01, 4.44, 4.83], "O71": [7.08, 6.27, 7.46], "Ti76": [1.13, 2.86, 0.72], "Ti88": [8.95, 2.16, 3.15], "Ti91": [8.0, 9.58, 6.55], "Ti96": [1.12, 3.73, 3.51], "Ti106": [7.9, 9.07, 9.44], "Fe108": [6.27, 1.08, 5.15]}}]}